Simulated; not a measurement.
{"formula": "Sc2TiCo2", "space_group": "Immm", "property": "orbital make-up of the electronic states", "method": {"name": "r²SCAN, with Löwdin's projections of the states", "program": "our DFT code", "known_error": "In our tests on 61 crystals, our DFT code and VASP agreed within 0.05 eV on a centre and 1 point on a share nine times in ten, but another choice of orbitals often changes a share by 10 to 60% of itself, and typically moves a centre by 0.1 eV, or by 0.3 for an early metal's d and 0.7 for a metal's p."}, "notes": ["Our DFT code projects the states on free atoms' orbitals, made orthogonal by Löwdin's method, and our own script averages over energy, so counts and shares are approximate.", "A shell's centre is the mean energy of the middle 80% of its filled states, over all its element's atoms, and its marks are the means around their 10% and 90% points. Its count includes its share of the bonds, so a formally empty shell has one too.", "Energies are from the Fermi level, and states are counted down to −12 eV, or −17 for Sc 3d and Ti 3d. A shell may have gaps between its marks, so its centre is a mean and needn't be a level. Weight in a distant band can pull a mark far out, and the centre too.", "Densities of states are of both spins, and are converged to about 5%, except beside narrow peaks and in dips. Those at the Fermi level are averaged over about 0.1 eV, so beside a steep edge they take in its tail.", "The rest of the states lies in shells that aren't named, such as most elements' outer s, or in no orbital, as between the atoms. Most metals' empty p shells aren't projected on, so their neighbours' counts and shares take in part of that weight.", "The d shell of Sc is wide enough to take in part of the neighbours' states, so its weight in the filled states and at the Fermi level can be too high.", "The remaining notes are on the crystal's structure and ground state.", "r²SCAN puts the magnetic metals Cr, Fe and Co too low in energy beside many of their compounds, so one that has been made can seem unstable, most of all where that element is among its competing phases."], "caution": "The crystal's structure or ground state is in some doubt; see the notes after the results.", "structure": {"cell": {"a": 3.724, "b": 5.275, "c": 8.343}, "sites": [["Sc", "4i", 0, 0, 0.2958], ["Ti", "2b", 0, 0.5, 0.5], ["Co", "4g", 0, 0.2834, 0]], "relaxed_in": "r²SCAN", "starting_structure": "a calculated one from the Alexandria database"}, "values": {"filled_shells": {"Sc 3d": {"electrons_per_atom": 1.8, "centre_eV": -1.82, "lower_mark_eV": -3.4, "upper_mark_eV": -0.3}, "Ti 3d": {"electrons_per_atom": 3.0, "centre_eV": -1.79, "lower_mark_eV": -3.2, "upper_mark_eV": -0.3}, "Co 3d": {"electrons_per_atom": 8.0, "centre_eV": -1.94, "lower_mark_eV": -3.0, "upper_mark_eV": -0.9}}, "states_at_the_fermi_level_per_eV_per_atom": 0.61, "mean_states_per_eV_per_atom_in_ranges_from_the_fermi_level": {"−1.5 to 0 eV": 1.08, "−0.3 to 0 eV": 0.79, "0 to 0.3 eV": 0.98, "0 to 1.5 eV": 1.19}, "shares_at_the_fermi_level_percent": {"Sc 3d": 30, "Ti 3d": 29, "Co 3d": 23, "the rest": 18}, "states_at_the_fermi_level_per_eV_per_atom_of_its_element": {"Sc 3d": 0.46, "Ti 3d": 0.89, "Co 3d": 0.36}}, "ground_state": {"method": "r²SCAN", "program": "our DFT code", "energy_above_hull_meV_per_atom": 122, "magnetic_order": "antiferromagnetic", "kind_of_order_is_decided_in_this_method": false}, "notes_on_the_results": {"notes": ["Within 1.5 eV of the Fermi level the density of states, per eV and atom and averaged over about 0.1 eV, is highest (1.85) at the lower end of that range. Within 1.5 eV of the Fermi level it is lowest (0.57) at −0.05 eV.", "The remaining notes are on the crystal's structure and ground state.", "The magnetic order is undecided, since the lowest states are too close to rank with confidence. DFT often gives a metal weak moments that the real one lacks, so this one's may not be real."]}, "run_times": {"this_property": ["Our DFT code, r²SCAN single point with density of states (10 atoms, 294 k-points, 2,156-point k-mesh for the density of states, spin-polarised): 72 s on 16 vCPUs (AMD EPYC)."]}}